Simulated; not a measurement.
{"formula": "FeTi2O5", "space_group": "Cmcm", "property": "surface energy and band edges", "of": {"face": "(0 2 3)", "termination": "O, with O at 0.25 Å, O at 0.47 Å and O at 0.64 Å beneath it as cut"}, "method": {"name": "r²SCAN+U (U = 2.5 eV on Fe and 1.4 eV on Ti) on a slab", "program": "dft", "known_error": "Magnets with a gap are untested, and on ten faces of other crystals ionisation energies were on average 0.8 eV too low in r²SCAN and 0.4 eV off in HSE06, and up to 1.7 and 1.1 too low. No slab in those tests had a U."}, "notes": ["The slab was started in the crystal's magnetic order, and no other was tried at the face.", "The band edges are the crystal's own, and leave out the face's states in the gap.", "The moments are sizes, for each element's outermost atoms, however deep those lie. Each is within a sphere whose radius is about 0.4 of its atom's shortest bond, so a change in that bond at the face changes the value by that alone.", "The cut breaks 9.0 Ti–O (1.99 to 2.17 Å) and 6.0 Fe–O (2.01 to 2.28 Å) bonds per nm², for the two new faces together.", "The slab is bare and stoichiometric. A learned potential (PET-OMat) chose its cut and starting positions, from which r²SCAN+U relaxed it, with its middle held. A reconstruction may have been missed.", "The remaining notes are on the crystal's structure and ground state.", "In our tests on oxides, the gap in r²SCAN with a U missed measured ones by 0.5 eV on average, and was about as often too wide as too narrow.", "r²SCAN+U can choose the wrong magnetic order, or give one to a crystal that really has none."], "caution": "Some of these results are doubtful; see the notes after them.", "values": {"surface_energy_J_per_m2": 0.83, "ionisation_energy_eV": 5.42, "electron_affinity_eV": 3.97, "gap_at_face_eV": 0.94, "filled_surface_states_above_valence_top_eV": 0.29, "empty_surface_states_below_conduction_bottom_eV": 0.23, "tensile_surface_stress_averaged_over_directions_N_per_m": 1.9, "outer_atoms_move_out_from_slab_middle_A": {"O": -0.01}, "moment_within_spheres_of_topmost_atoms_μB": {"Fe": 3.39}, "their_moment_within_spheres_in_the_crystal_μB": {"Fe": 3.4}}, "structure": {"cell": {"a": 3.738, "b": 9.823, "c": 10.126}, "sites": [["Fe", "4c", 0, 0.1923, 0.25], ["Ti", "8f", 0, 0.1337, 0.5665], ["O", "4c", 0, 0.7934, 0.25], ["O", "8f", 0, 0.0456, 0.1117], ["O", "8f", 0, 0.3138, 0.0583]], "relaxed_in": "r²SCAN+U (U = 2.5 eV on Fe and 1.4 eV on Ti)", "starting_structure": "a calculated one from the Materials Project", "slab": {"atoms": 192, "thickness_A": 16.7, "surface_cell": {"a": 7.48, "b": 17.98, "gamma": 84.0}}}, "ground_state": {"method": "r²SCAN+U", "program": "dft", "energy_above_hull_meV_per_atom": 2, "magnetic_order": "antiferromagnetic"}, "notes_on_the_results": {"notes": ["A calculation of the band edges in HSE06 failed.", "In the slab's middle, the orbitals that have a U started from the crystal's own filling. Near its faces they went on from a thinner slab's, which had started from that too. The free atoms were slightly shaken. Some or all of the outer Fe ions ended in another filling than the crystal's. The outer ions' other fillings weren't searched, and one may lie lower."]}, "run_times": {"this_property": ["The learned potential PET-OMat, first guess at the structure, which DFT may not use (32 atoms): 8 s on 4 vCPUs (Intel Xeon).", "The learned potential PET-OMat, screening and relaxations of candidate slabs, 5 runs: from 12 s (at most 96 atoms) to 7.2 min (at most 200 atoms, 6 faces) on 16 vCPUs (AMD EPYC), summing to 18 min.", "r²SCAN+U relaxation in a fixed cell, 9 runs (spin-polarised): from 77 s (32 atoms, 36 k-points, 6 steps) to 25 min (192 atoms, 2 k-points, cell with vacuum, 10 steps) on 16 vCPUs (AMD EPYC), summing to 1.9 h.", "r²SCAN+U relaxation in a fixed cell, 2 runs (288 atoms, 2 k-points, spin-polarised, cell with vacuum): 9.6 min (6 steps) and 11 min (9 steps) on 32 vCPUs (AMD EPYC).", "r²SCAN+U single point, 12 runs (spin-polarised): from 12 s (32 atoms, 36 k-points) to 10 min (96 atoms, 12 k-points, cell with vacuum) on 16 vCPUs (AMD EPYC), summing to 36 min.", "r²SCAN+U single point, 3 runs (spin-polarised, cell with vacuum): from 6.8 min (192 atoms, 8 k-points) to 16 min (288 atoms, 4 k-points) on 32 vCPUs (AMD EPYC), summing to 32 min.", "r²SCAN+U single point with band energies, 3 runs (spin-polarised, cell with vacuum): from 13 min (192 atoms, 8 k-points, bands at 17 k-points) to 29 min (288 atoms, 4 k-points, bands at 10 k-points) on 32 vCPUs (AMD EPYC), summing to 63 min.", "r²SCAN+U single point with band energies, 2 runs (spin-polarised): 8 s (32 atoms, 24 k-points, bands at 1 k-point) and 5.3 min (96 atoms, 12 k-points, bands at 29 k-points, cell with vacuum) on 16 vCPUs (AMD EPYC).", "HSE06 single point with band energies (32 atoms, 24 k-points, bands at 1 k-point, spin-polarised): 63 s on 16 vCPUs (AMD EPYC).", "HSE06 single point, with its SCF unconverged (128 atoms, 3 k-points, spin-polarised, cell with vacuum): 87 min on 32 vCPUs (Intel Xeon).", "HSE06 single point, with its SCF unconverged (64 atoms, 6 k-points, spin-polarised, cell with vacuum): 16 min on 16 vCPUs (AMD EPYC).", "HSE06 single point, out of memory (128 atoms, 3 k-points, spin-polarised, cell with vacuum): 21 s on 16 vCPUs (AMD EPYC).", "HSE06 single point (64 atoms, 6 k-points, spin-polarised, cell with vacuum): 17 h on 16 vCPUs (AMD EPYC).", "Together these used 433 vCPU-hours.", "These runs were for 4 cuts of its faces together."]}}